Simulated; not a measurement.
{"formula": "Rh2ZnSn", "space_group": "Fm-3m", "property": "Bader charges", "method": {"name": "r²SCAN, with Bader's analysis of the density", "program": "our DFT code", "known_error": "In our tests on over 100 crystals, our DFT code's and VASP's mean charges of an element differed by 0.01 e in the median, and by about 0.3 e at most, in perchlorates, where our DFT code's match a calculation with all the electrons."}, "notes": ["A Bader charge is not an oxidation state: in a salt it's usually smaller, and in an alloy it also counts how the atoms share the space.", "Our own script averages the atoms' charges, and gives any maximum of the density on a bond between two like atoms of a non-metal or metalloid to those atoms.", "Electrons between the atoms, as in an electride, count as an atom's unless the density has a maximum there.", "The values leave out spin–orbit coupling."], "values": {"mean_charges_e": {"Rh": -0.65, "Zn": 0.52, "Sn": 0.78}, "mean_basin_volumes_Å3": {"Rh": 17.0, "Zn": 11.0, "Sn": 14.8}}, "structure": {"cell": {"a": 6.206}, "sites": [["Rh", "8c", 0.25, 0.25, 0.25], ["Zn", "4a", 0, 0, 0], ["Sn", "4b", 0.5, 0.5, 0.5]], "relaxed_in": "r²SCAN", "starting_structure": "a calculated one from the Open Quantum Materials Database"}, "ground_state": {"method": "r²SCAN", "program": "our DFT code", "energy_above_hull_meV_per_atom": 10, "magnetic_order": "none"}, "run_times": {"this_property": ["Our DFT code, r²SCAN single point with Bader charges (4 atoms, 15×15×15 k-mesh): 10 s on 4 vCPUs (AMD EPYC)."]}}